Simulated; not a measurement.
{"formula": "V3SBr4Cl3", "space_group": "Cm", "property": "one free layer's structure and bands, and the energy to peel it off the crystal", "method": {"name": "r²SCAN+U+rVV10 (U = 1 eV on V), with HSE06 for the gap that is marked so", "program": "dft", "known_error": "Layers with moments or a Hubbard U are all but untested against measurement, and in our tests of r²SCAN+rVV10 on others its exfoliation energies lay within the wide scatter of measurements for three crystals and 35% under the one measurement for a fourth, the gaps of 11 monolayers were on average a fifth narrower than tunnelling spectra give on a substrate (which itself narrows them), and the ionisation energies of three dichalcogenides were within 0.15 eV of the usual values on a substrate, so that with the narrow gaps their affinities came out 0.4 to 0.6 eV too large, while wide-gap BN's ionisation energy was 1.5 eV too small. Those tests were all without HSE06."}, "notes": ["The gap is called direct or indirect in the zone of the layer's magnetic cell.", "X lies along the layer's a, and Y along its b.", "The layer is polar, so its ionisation energies and affinities are for its lower face and then its upper one, by the heights in its structure.", "The layer's gap and levels depend on the Hubbard U, and on the program: in our tests on three such layers, two programs' gaps differed by 0.03 to 0.5 eV.", "The layer's values leave out spin–orbit coupling.", "The free layer keeps the order of spins that it has within the crystal, and no other was tried.", "The shortest contact between the crystal's layers is Br–Br.", "The layer was relaxed with about 14 Å of vacuum between its images, keeping its symmetry, and wasn't tested for distortions or unstable vibrations. Its cell is converged to about 0.3% by its stress, with any steps made between relaxations in fixed cells.", "The space group and the ground state are the bulk crystal's, as are the sizes of the errors in the later notes, though their warnings about the method hold for the layer too.", "The remaining notes are on the crystal's structure and ground state.", "In our tests on five chlorides and bromides, the gap in r²SCAN with a U was up to 1.5 eV too narrow.", "r²SCAN+U+rVV10 can choose the wrong magnetic order, or give one to a crystal that really has none.", "With a U, an order of the d orbitals can distort a crystal far more than it really does."], "caution": "Some of these results are doubtful; see the notes after them.", "values": {"exfoliation_energy_meV_per_Å2": 13.9, "exfoliation_energy_meV_per_atom": 57, "layer_band_gap_eV": 1.31, "layer_gap_is_direct": true, "layer_valence_top_at": "Y", "layer_conduction_bottom_at": "Y", "layer_band_gap_hse06_eV": 2.5, "layer_ionisation_energy_eV": [6.71, 6.85], "layer_electron_affinity_eV": [5.41, 5.54], "layer_step_in_vacuum_level_eV": 0.14, "layer_magnetic_order": "antiferromagnetic", "layer_thickness_between_outermost_nuclei_Å": 2.91, "layer_strain_when_freed_percent": {"least": 0.0, "greatest": 0.3}, "layer_spacing_in_the_crystal_Å": 5.94, "shortest_contact_between_layers_Å": 3.7}, "structure": {"free_layer": {"layer_group_in_its_standard_setting": "cm11", "cell": {"a": 7.14, "b": 12.53, "gamma": 90.0}, "columns": ["element", "x", "y", "height_Å", "moment_within_its_sphere_μB"], "atoms": [["V", 0.0, 0.1592, 0.051, -1.74], ["V", 0.5, 0.6592, 0.051, 1.74], ["V", 0.2332, 0.9224, 0.088, 1.74], ["V", 0.2668, 0.4224, 0.088, -1.74], ["V", 0.7332, 0.4224, 0.088, -1.74], ["V", 0.7668, 0.9224, 0.088, 1.74], ["S", 0.0, 0.9996, 1.433, -0.06], ["S", 0.5, 0.4996, 1.433, 0.06], ["Br", 0.0, 0.3357, -1.455, 0.02], ["Br", 0.5, 0.8357, -1.455, -0.02], ["Br", 0.2473, 0.2504, 1.444, 0.04], ["Br", 0.2527, 0.7504, 1.444, -0.04], ["Br", 0.7473, 0.7504, 1.444, -0.04], ["Br", 0.7527, 0.2504, 1.444, 0.04], ["Br", 0.0, 0.5004, 1.455, 0.03], ["Br", 0.5, 0.0004, 1.455, -0.03], ["Cl", 0.0, 0.8461, -1.333, -0.01], ["Cl", 0.5, 0.3461, -1.333, 0.01], ["Cl", 0.2356, 0.081, -1.297, 0.01], ["Cl", 0.2644, 0.581, -1.297, -0.01], ["Cl", 0.7356, 0.581, -1.297, -0.01], ["Cl", 0.7644, 0.081, -1.297, 0.01]], "relaxed_in": "r²SCAN+U+rVV10 (U = 1 eV on V)"}, "bulk_crystal": {"cell": {"a": 12.532, "b": 7.119, "c": 5.939, "beta": 90.53}, "sites": [["V", "2a", 0, 0, 0], ["V", "4b", 0.2366, 0.232, 0.9937], ["S", "2a", 0.1586, 0, 0.7663], ["Br", "2a", 0.6571, 0, 0.7635], ["Br", "2a", 0.8243, 0, 0.2477], ["Br", "4b", 0.4086, 0.2507, 0.766], ["Cl", "2a", 0.3149, 0, 0.2341], ["Cl", "4b", 0.0792, 0.2359, 0.2282]], "relaxed_in": "r²SCAN+U+rVV10 (U = 1 eV on V)", "starting_structure": "a calculated one, made by putting other elements into a structure from the Materials Project or the Crystallography Open Database and relaxing it with the learned potential PET-OMat"}}, "ground_state": {"method": "r²SCAN+U+rVV10", "program": "dft", "energy_above_hull_meV_per_atom": 34, "magnetic_order": "antiferromagnetic"}, "notes_on_the_results": {"notes": ["Where the edges lie is less sure than the gap, since other valleys may come close.", "In HSE06, by the DFT code, at the same positions and without spin–orbit coupling or a dipole correction, the layer's gap is 2.50 eV. The crystal's gap in HSE06 is 2.38 eV.", "The cell given is the layer's magnetic one, with 2 times the area of its chemical cell.", "Its electrons with a Hubbard U keep the orbitals that they fill in the crystal.", "The remaining notes are on the crystal's structure and ground state.", "The crystal's relaxation began in space group P3m1 with 11 atoms in the primitive cell, and didn't keep that symmetry."]}, "run_times": {"this_property": ["r²SCAN+U+rVV10 single point, 9 runs (22 atoms, spin-polarised): from 19 s (40 k-points) to 57 s (8 k-points, cell with vacuum) on 16 vCPUs (Intel Xeon), summing to 4.8 min.", "r²SCAN+U+rVV10 relaxation in a fixed cell, 5 runs (22 atoms, 8 k-points, spin-polarised, cell with vacuum): from 38 s to 72 s (both of those: 5 steps) on 16 vCPUs, summing to 4.9 min.", "r²SCAN+U+rVV10 single point with band energies, 2 runs (22 atoms, 8 k-points, spin-polarised, cell with vacuum): 54 s (bands at 43 k-points) and 5.2 min (bands at 76 k-points) on 16 vCPUs.", "HSE06 single point with band energies, 2 runs (22 atoms, spin-polarised): 49 s (18 k-points, bands at 4 k-points) and 2.6 min (4 k-points, bands at 5 k-points, cell with vacuum) on 32 vCPUs.", "Together these used 6.0 vCPU-hours."]}}